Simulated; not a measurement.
{"formula": "Y4Ag2GaAl", "space_group": "R-3m", "property": "electric field gradients and quadrupole couplings", "method": {"name": "r²SCAN", "program": "dft", "known_error": "In our tests on 74 crystals, 83 quadrupole couplings of various elements lay typically 10% from the measured ones, and within 25% four times in five, though small ones can be far off."}, "notes": ["The gradients are for atoms at rest. Vzz is the tensor's principal value of largest size. A coupling is the size of eQVzz/h, for the isotope's tabulated quadrupole moment Q (Stone, IAEA, INDC(NDS)-0833, 2021). A site's number counts its element's sites in the structure's order."], "caution": "Some of these results are doubtful; see the notes after them.", "values": {"sites": {"Y1": {"Vzz_1e21_V_per_m2": -0.02}, "Y2": {"Vzz_1e21_V_per_m2": 0.04, "asymmetry": 0.0}, "Ag": {"Vzz_1e21_V_per_m2": 0.46, "asymmetry": 0.0}, "Ga": {"Vzz_1e21_V_per_m2": 0.07, "asymmetry": 0.0, "isotope": "69Ga", "quadrupole_coupling_size_MHz": 0.297, "highest_NQR_line_MHz": 0.149}, "Al": {"Vzz_1e21_V_per_m2": -0.09, "asymmetry": 0.0, "Vzz_axis": "along c (towards a neighbouring Y)", "isotope": "27Al", "quadrupole_coupling_size_MHz": 0.318, "highest_NQR_line_MHz": 0.095}}}, "structure": {"cell": {"a": 5.12, "c": 25.112}, "sites": [["Y", "6c", 0, 0, 0.1227], ["Y", "6c", 0, 0, 0.3732], ["Ag", "6c", 0, 0, 0.2446], ["Ga", "3a", 0, 0, 0], ["Al", "3b", 0, 0, 0.5]], "relaxed_in": "r²SCAN", "starting_structure": "a calculated one from the Alexandria database"}, "ground_state": {"method": "r²SCAN", "program": "dft", "energy_above_hull_meV_per_atom": 16, "magnetic_order": "none"}, "notes_on_the_results": {"notes": ["By Löwdin's projections, Al's p orbital along the axis of Vzz holds 0.94 electrons, and the two across it 0.93 each on average. These counts move charge from anions to cations, so they compare only between sites with like neighbours, and to about 0.03 electron. In our tests an imbalance of under 0.2 electron followed the gradient poorly.", "At Y1, Y2, Ag and Ga, a coarser mesh of k-points may change the gradient by up to a quarter, or by 0.04 × 10²¹ V/m² where it is small.", "At Y1 the asymmetry comes out as 0.00. Only Vzz is given as a value, and it shows only that the gradient is near zero, since in a metal so small a one may be mostly the k-mesh's noise."]}, "run_times": {"this_property": ["r²SCAN single point with electric field gradients, 2 runs (8 atoms): 9 s (1,323 k-points) and 10 s (2,048 k-points) on 16 vCPUs (AMD EPYC).", "r²SCAN single point (8 atoms, 500 k-points): 21 s on 4 vCPUs (AMD EPYC).", "Together these used 6.5 vCPU-minutes."]}}